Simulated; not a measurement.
{"formula": "Li2TaNbO6", "space_group": "R3", "property": "barrier to an ion's migration", "of": {"ion": "Li", "charge": 1, "mechanism": "vacancy", "path": "the easiest"}, "method": {"name": "r²SCAN in a supercell, on paths from nudged elastic bands in the learned potential PET-MAD", "program": "The DFT code, with UPET 0.3.1 and ASE 3.30 for the paths"}, "notes": ["The barrier is the least energy, above the lowest form of one isolated vacancy, at which the hops that were found join into an endless path. The energy to make the vacancy, its binding to other defects, and zero-point motion are left out.", "The supercell has 80 atoms and repeats every 10.3 Å, with the crystal's lattice held. The vacancy is made by removing Li⁺, against a uniform background charge, so no polaron goes with it.", "The potential's own values, the neighbours at the saddle and the size corrections come from structures that the learned potential PET-MAD relaxed and DFT didn't. The potential was trained on r²SCAN, and has no notion of charge.", "Each energy has its own size correction, for the strain between the defect and its periodic copies, which the potential finds in a cell of 320 atoms.", "An element's sites are numbered in the order in which the structure lists them.", "Fixed settings of the search for hops, unless a run says otherwise: BFGS relaxes the defect's forms to 0.015 eV/Å or for 150 steps, whichever comes first. A band starts with 5 to 9 images between its ends, and has springs of 1 eV/Å² and the improved tangent. FIRE moves it to 0.3 eV/Å or for 25 steps, and then, with its top image climbing and looser limits for the others, to 0.04 eV/Å or for 80 steps. A band that passes a resting place is split there. A top image that hasn't settled is then moved on its own, by BFGS. A hop is given up if its ends relax to other places, if over 0.12 eV/Å is left on its top image, or if an atom jumps over 2.2 Å between images. In a larger cell BFGS relaxes each form and saddle to 0.01 eV/Å or for 110 steps, with a saddle kept from moving along its band. Any band still running 120 minutes into the search is stopped, and so is any relaxation at 180 minutes.", "Fixed settings of DFT's correction of a hop: it takes up to 10 quasi-Newton steps, which start from the potential's force constants and move no atom over 0.2 Å. They end once the next is predicted to change the energy by under 0.02 eV, or 0.06 after the last that is allowed, and that change is added. A saddle whose first forces reach 0.15 eV/Å (rms) is also tested by a step off it, if any step is left.", "The values leave out spin–orbit coupling.", "The remaining notes are on the crystal's structure and ground state.", "In a wide-gap oxide of Ti, V, Nb, Ta, Mo or W, the gap in r²SCAN is typically 0 to 15% below the measured edge of absorption, by our tests."], "caution": "Some of these results are doubtful; see the notes after them.", "values": {"barrier_eV": 1.3, "path_crosses_the_crystal": "in the ab plane", "hops_calculated_in_DFT": [{"between": "Li1 and Li2", "length_Å": 3.79, "direction": "along ⟨2 −2 1⟩", "saddle_above_the_lowest_form_eV": 1.3}, {"between": "Li1 and Li2", "length_Å": 3.73, "direction": "along ⟨2 −2 1⟩", "saddle_above_the_lowest_form_eV": 1.32}], "energy_above_the_lowest_form_eV": {"Li1": 0.0, "Li2": 0.04}, "neighbours_of_the_moving_ion": {"at_the_limiting_saddle": "2 O at 1.74 to 1.79 Å, 3 more O at 2.10 to 2.57 Å and 2 Nb at 2.60 to 2.76 Å", "nearest_other_atom_there": "Ta at 2.72 Å", "nearest_O_there_had_they_not_moved": "1.44 to 1.62 Å", "nearest_O_when_it_is_on_its_lattice_site": "6 at 2.03 to 2.27 Å"}, "size_correction_in_the_barrier_eV": -0.04, "by_the_learned_potential_alone": {"barrier_eV": 1.26, "energies_along_the_limiting_hop_without_size_correction_eV": [0.0, 0.27, 0.9, 1.31, 1.14, 0.77, 0.4, 0.21, 0.06], "limiting_hop_bows_by_Å": 0.8}}, "structure": {"cell": {"a": 5.136, "c": 13.84}, "sites": [["Li", "3a", 0, 0, 0], ["Li", "3a", 0, 0, 0.4965], ["Ta", "3a", 0, 0, 0.7152], ["Nb", "3a", 0, 0, 0.2159], ["O", "9b", 0.0456, 0.3437, 0.7814], ["O", "9b", 0.0466, 0.7029, 0.2817]], "relaxed_in": "r²SCAN", "starting_structure": "an ordered model of a disordered alloy, made by putting other elements into a structure from the Materials Project or the Crystallography Open Database and relaxing it with the learned potential PET-OMat"}, "ground_state": {"method": "r²SCAN", "program": "dft", "energy_above_hull_meV_per_atom": 2, "magnetic_order": "none"}, "notes_on_the_results": {"notes": ["As the potential relaxes it, without DFT, the vacancy is lowest at Li1. It is 0.06 eV higher at Li2.", "For the lowest vacancy, the limiting saddle, the other form and the other saddle, DFT's energy is that of a structure which the potential relaxed and DFT didn't, since DFT's forces on it were already small.", "On the potential's vacancy and saddle, r²SCAN found forces of 0.05 eV/Å (rms), so small that the energy to be gained by relaxing was only estimated.", "Joining hops into one network in all three directions takes 1.32 eV, by a calculation that rests partly on structures which only the potential relaxed.", "In the supercell the potential has 1.31 eV for the saddle that limits its own easiest path, and on the same structures, with no atom moved, a second potential, PET-OMat, has 1.37 eV.", "The search follows a limited number of forms and hops, and can miss a lower path. Of 6 candidate hops, 4 were followed to a saddle."]}, "run_times": {"this_property": ["The learned potential PET-MAD, relaxations and nudged elastic bands for a vacancy's hops (79 atoms, at least 4 paths, minima and saddles relaxed again with 319 atoms): 3.1 min on 16 vCPUs (Intel Xeon).", "The learned potential PET-MAD, finite-difference Hessian to precondition DFT's steps, 4 runs (79 atoms): 56 to 60 s each on 4 vCPUs (Intel Xeon), summing to 3.9 min.", "r²SCAN single point, 4 runs (79 atoms, 1 k-point, charged cell): 11 to 13 s each on 4 vCPUs (AMD EPYC), summing to 48 s.", "Together these used 69 vCPU-minutes."]}}